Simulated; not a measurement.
{"formula": "SrAg2V4O12", "space_group": "P4/nbm", "property": "core-level shift in X-ray photoemission", "of": {"line": "V 2p", "reference": "vanadium, in space group 229"}, "method": {"name": "r²SCAN without spin–orbit coupling, with a core electron taken out of one atom in a supercell of 76 atoms, and the valence electrons relaxed (ΔSCF). Our own script subtracts the reference crystal's result", "program": "VASP 6.6.1, with our DFT code and pydefect 0.10.1 for a charged supercell's images", "known_error": "In our tests on 16 lines of oxides with a gap, 11 shifts were 0.4 to 1.5 eV above the measured ones, by 1.1 on average, and the others, which were Ti's and those of the narrow-gap Bi₂O₂Se, were up to 0.8 below them."}, "notes": ["The hole leaves the supercell charged. The screening part includes a correction of +0.44 eV for its periodic images, with the electrons' permittivity of 4.5 that our DFT code gives in r²SCAN.", "Counted from the valence band's top, as the known error's measurements of such crystals are too, a shift tells as much of that top as of the atom's charge. Counted from the Fermi level, as most spectra are, the line would lie higher by up to that top's real distance from the conduction band. The top is r²SCAN's, whose error differs between kinds of state, so a small shift between two crystals with unlike tops may be the functional's.", "A positive shift is a higher binding energy than the reference's. The initial-state part is from the level's depth in the ground state, and the screening part is positive where the hole is screened less well than in the reference. Satellites, vibrations and surfaces are left out.", "The level's depth is from the crystal's own cell, and the screening part from two runs of the supercell with the same settings, with the hole and without. There the hole's atom is a species of its own, and the others may have softer PAW files.", "The reference was calculated at its measured structure.", "The remaining notes are on the crystal's structure and ground state.", "r²SCAN puts Cu's and Ag's filled d levels too high, so such a compound's gap is typically 0.8 to 1.5 eV too narrow, and can close."], "values": {"binding_energy_from_the_valence_band_top_eV": 514.84, "binding_energy_shift_eV": 2.74, "initial_state_part_eV": 1.14, "screening_part_eV": 1.6, "counted_from": "the valence band's top", "reference_counted_from": "the Fermi level"}, "structure": {"origin_choice": 2, "cell": {"a": 10.543, "c": 4.976}, "sites": [["Ag", "4e", 0, 0, 0], ["Sr", "2a", 0.25, 0.25, 0], ["V", "8l", 0.5332, 0.25, 0.5], ["O", "8m", 0.1336, 0.8664, 0.3458], ["O", "16n", 0.0529, 0.1796, 0.2652]], "relaxed_in": "r²SCAN", "starting_structure": "a calculated one from the Materials Project"}, "ground_state": {"method": "r²SCAN", "program": "our DFT code", "energy_above_hull_meV_per_atom": 0, "magnetic_order": "none"}, "run_times": {"this_property": ["Our DFT code, r²SCAN DFPT permittivity and Born charges with their ground state (38 atoms, 32 k-points, further k-points of its own for the field's response): 46 s on 16 vCPUs (AMD EPYC).", "pydefect, image-charge correction: 2 s on 4 vCPUs (AMD EPYC).", "Its runs, timed or not, include those on its reference."]}}